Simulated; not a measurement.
{"formula": "BaO", "space_group": "P6_3/mmc", "property": "point defect", "of": {"defect": "F on O's site"}, "method": {"name": "HSE06 supercell at one k-point, with the atoms held where r²SCAN left them after a search in PBEsol, and corrected for its size", "program": "VASP 6.6.1, with our DFT code for the band gap and the permittivities, and pydefect 0.10.1 for the correction", "known_error": "Twenty donors' levels were 0.13 eV from measured ones on average, but the eight deeper than 0.1 eV were 0.3 off and the worst 1.2."}, "notes": ["Charges from +1 to −1 were calculated, in a supercell of 48 atoms whose images lie 10.1 Å apart. There, at one mean-value k-point, away from Γ, VASP relaxed eight defect structures with PBEsol, and then, with r²SCAN, the best at each charge that the defect held. A relaxation stops, often at its first step in the second functional, once it is predicted to gain under 4 meV more in the first or 8 meV in the second, and that gain is counted. One that runs out of steps may have up to 50 meV left. The size correction (after Kumagai and Oba) uses a static permittivity of 16 to 38 by axis.", "A DX centre isn't ruled out, since the search has missed that deep state of charge −1 in other such donors. Only the nearest neighbours are listed, so longer bonds may be left out.", "The remaining notes are on the crystal's structure and ground state.", "A real form can lie above another if it is made at high pressure or temperature. DFT can also misrank two forms, as r²SCAN puts rutile above anatase, and hcp Co above bcc.", "The gap in r²SCAN is typically 20 to 30% too narrow, by our tests."], "caution": "Some of these results are doubtful; see the notes after them.", "values": {"host_band_gap_eV": 3.81, "stable_charges": [1, 0], "further_charges_may_be_stable": true, "transition_levels": [{"charges": "+1/0", "above_valence_band_eV": 3.79, "below_conduction_band_eV": 0.02, "kind": "shallow donor"}]}, "structure": {"cell": {"a": 3.787, "c": 6.616}, "sites": [["Ba", "2c", "1/3", "2/3", 0.25], ["O", "2a", 0, 0, 0]], "relaxed_in": "r²SCAN", "starting_structure": "a calculated one from the Materials Project"}, "ground_state": {"method": "r²SCAN", "program": "our DFT code", "energy_above_hull_meV_per_atom": 15, "magnetic_order": "none"}, "notes_on_the_results": {"notes": ["VASP then ran HSE06 on two of the defect's structures and on the perfect cell, with the atoms held. Those are the states that were stable in r²SCAN or might become so, and the hybrid hasn't tested any other charge. The valence-band top is the perfect cell's highest level, moved by r²SCAN's step from its k-point to the true top, and the gap of 3.8 eV is HSE06's by our DFT code.", "As the Fermi level rises through the gap, the defect's charge goes from +1 to 0. (+1/0) is shallow: no deeper state of its electron was found, and a hydrogen-like model with a calculated band mass of 0.53 free-electron masses binds it by roughly 0.016 eV. No negative state was found to be stable in the gap.", "Counting from the valence-band top, the study from r²SCAN's energies, in the same gap, has (+1/0) shallow, about 0.016 eV from the conduction-band bottom by a hydrogen-like model.", "At a charge of +1, it has 6 Ba at 2.83 Å and 2 O at 3.22 Å, where O had 6 Ba at 2.74 Å and 2 O at 3.31 Å.", "In HSE06 some of the charge is in a band at a charge of 0, so that state is left out.", "These further numbers aren't settled. A state at a charge of 0 isn't counted, since some of the charge is in a band. If it is counted, then by HSE06's own states, at +1 and 0, (+1/0) lies 0.00 eV below the conduction-band bottom. The energy of so spread an electron depends on the cell. At its one k-point, the perfect crystal's lowest empty level lies 0.25 eV above the conduction-band bottom, and the electron gains up to 0.13 eV by exchange with itself.", "A shallow level's depth isn't the hybrid's own, since the model takes its mass and permittivity from the study in r²SCAN. HSE06 often makes so wide a gap too narrow, by a few tenths of an eV or, in the widest, by over 2 eV, so levels may lie further from one edge or both than is given, and one just inside the true gap may be missed.", "The remaining notes are on the crystal's structure and ground state.", "The crystal lies 15 meV per atom above another structure of this formula, a measured one (COD 9008599) in space group Fm-3m."]}, "run_times": {"this_property": ["Our DFT code, r²SCAN single point (4 atoms, 144 k-points): 4 s on 4 vCPUs (Intel Xeon).", "Our DFT code, HSE06 single point with band energies (4 atoms, 144 k-points, bands at 1 k-point): 7 s on 16 vCPUs (AMD EPYC).", "Our DFT code, r²SCAN single point with band energies (4 atoms, 320 k-points, bands at 4 k-points): 7 s on 4 vCPUs (Intel Xeon Platinum 8259CL).", "Our DFT code, r²SCAN DFPT Γ-point phonons, permittivity and Born charges with their ground state (4 atoms, 196 k-points, 196-point k-mesh for the density and further k-points of its own for the field's response): 15 s on 4 vCPUs (Intel Xeon 6975P-C).", "pydefect, finite-size charge corrections, 8 runs: 2 to 3 s each on 4 vCPUs (AMD EPYC), summing to 18 s.", "Its runs, timed or not, include those on the perfect crystal, and the semilocal search for the defect's structures."]}}